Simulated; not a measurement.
{"title": "Selective deposition: binding and first reactions of MoOCl₄ [tetrachlorooxomolybdenum] on bare Ta(110)", "notation": "A star marks what is bound to the surface.", "series": [{"series": "Selective deposition: MoOCl₄ [tetrachlorooxomolybdenum] on each surface", "what_changes": "the surface"}, {"series": "Selective deposition: each precursor on bare Ta(110)", "what_changes": "the precursor"}], "method": {"slab": "The slab was cut from the bulk crystal, with 4 atomic layers. The lowest 2 are held at the bulk's places. For this record DFT relaxed all but the 32 held atoms of the slab's 64 (Ta₆₄), in a periodic cell of 11.41 by 11.41 Å at 109° (1.23 nm²) that is 25 Å high.", "dft": "Plane-wave PAW DFT, with a cutoff of 540 eV (around which the plane waves fade out), a 3×3 mesh of k-points shifted from Γ by 0.5 and 0.5 of a step, Gaussian smearing of 0.2 eV and a dipole correction. Each gas is one molecule in a box, at the same cutoff. Structures were converged on r²SCAN+rVV10's own forces, to 0.03 eV/Å unless a doubt says otherwise, by our optimiser, in which a learned potential only chooses the next point. Each energy is then a single point with a search for lower electronic states, magnetic ones included. The values in optB88-vdW, rev-vdW-DF2 and RPBE are such single points on r²SCAN+rVV10's structures, and not those methods' own minima or saddles. RPBE has no dispersion term, so can put a state that dispersion binds, as it does a large adsorbed molecule, far too high.", "search_for_poses": "Poses of the whole molecule were proposed by the learned potential PET-MAD-S 1.6.0 and another learned potential, from 208 starts and by brief heating. DFT relaxed 9 of the lowest. The bound state is the lowest that stayed whole, of those and of the reactions' own starts, and a lower one may exist.", "search_for_reactions": "The sorts of reaction were chosen by rule, from the molecule's groups and the face's sites. Each was searched with the potential PET-MAD (PET-MAD-S 1.6, learned from r²SCAN without spin), with D3(BJ) added, from many docked starts at a few sites of each kind and from the lowest poses, by climbing from half-made bonds and by driving them. DFT followed the likeliest paths of the likeliest sorts, going by their tops and by how firmly their products are held. A product is its own path's, and a lower one may lie at another site. A saddle has a negative curvature in DFT, and was followed down on both sides. No barrier was searched for between the gas, the bound state and a path's own start. A lower path, or another reaction altogether, may exist.", "warnings": "The optimiser's points go through the program's interface for dynamics, which can warn of a trajectory's energy whenever the search jumps to an unrelated structure. A real change of electronic state at a given structure shows against its single point, and is then listed as a doubt.", "states": "All of these are r²SCAN+rVV10's, unless a key names another method. An atom's number is its place in the cell, and a bonded neighbour is any atom within about 1.3 times the sum of the covalent radii, which at a saddle can be a mere contact. Energies count from the surface before the step, with any arriving gas far away. An imaginary wavenumber is from DFT's curvature along a direction that the optimiser's model gave, so its size is a lower limit. The dipole is the whole cell's, and is positive where its positive end is on top. Positions are those of the molecule and the atoms that hold it, with the vacuum along +z."}, "known_errors": ["This method's transition states missed our check against measurements: r²SCAN+rVV10 put 18 of 19, mostly of small molecules on silicon and metals, lower against the gas than experiments do, and was off by 0.38 eV on average (76% of their mean size, or 3.7 decades in a rate at 250 °C), and rev-vdW-DF2 by 0.30 eV (59%). A second check judged r²SCAN+rVV10's mean errors by pass marks that we fixed beforehand. Its measurements are mostly of small molecules, and its desorptions mostly of weakly bound ones, near 200 K. The 55 free-energy barriers to desorption from metals were 22% off, mostly too high, which passes, but is no better than guessing one value for all (rev-vdW-DF2 was 30% off, mostly too low, and misses). Without Au and Ag r²SCAN+rVV10's error is 32%, which would miss. The 31 on bare oxides and graphite were 18% off, which passes (rev-vdW-DF2 was 29% off, and misses). The 20 prefactors of desorption were 1.5 decades off, mostly too high, which only just passes, but is no better than guessing one value for all. The 16 free-energy barriers to a first reaction on metals were 26% off, mostly too low, which misses (rev-vdW-DF2 was 26% off, mostly too low, and misses). The 14 free-energy barriers to a layer's decomposition on metals were 51% off, mostly too high, which misses, and is no better than guessing one value for all (rev-vdW-DF2 was 50% off, and misses). The worst was four times too high, in a perfect layer that left its fragments no free site, and 3 more layers gave no value. The 10 chances that a precursor reacts at a collision were 4.2 decades off, too high in 8, which misses, and is no better than guessing one value for all (rev-vdW-DF2 was 4.0 decades off, too high in 8, and misses). About half of those references are our estimates from the dose that saturates a face, whereas the calculation is for its best site. The 12 chances that H₂ or CH₄ reacts at a collision with a metal were 1.6 decades off, too high in 12, which passes (rev-vdW-DF2 was 1.0 decades off, too high in 10, and passes). The 43 full layers' densities were 27% off, which misses. On metals the outcome was right for 42 of 43 molecules that react on heating, and 18 of 27 that leave whole, which misses. Another 5 of its slowest cases hadn't ended. No rate was checked for a precursor of Mo, Ru or Hf, on a native oxide, or for any precursor on a layer.", "In r²SCAN+rVV10, 39 bound states moved by 0.02 eV on average (1% of the binding), and by 0.2 eV at most. The tops of 34 fastest reactions moved by 0.11 eV (11% of the barrier): four were lower by 0.1 to 0.5 eV, and three were higher, the worst by 0.8 and 1.2 eV. Once a slower reaction's top fell by 0.5 eV, which made it the fastest. Both searches share their potentials and their rules for sites, so they can miss the same path.", "Outside the rates, energies are electronic ones, extrapolated to no smearing, with no zero-point, thermal or entropy terms and no spin–orbit coupling. They hold for this slab and coverage, and the slab's size wasn't varied for this case.", "The face is one ideal slab, without steps, defects or impurities other than any that its description names, and it carries one such molecule in each cell.", "These are calculated steps on ideal slabs, and no forecast of whether or where a film grows, even where the methods agree. A rule that we built on such steps called 22 of 50 published cases of selective deposition rightly (44%), where always saying “no selectivity” gets 25."], "binding": {"relaxed_poses_above_the_lowest_in_r²SCAN+rVV10_eV": "0.00 (it reacted), 0.51 (it reacted), 0.60 (it reacted), 0.63 (it reacted), 1.25 (it reacted), 1.25 (it reacted), 1.66 (it reacted), 1.68 (it reacted), 1.71 (it reacted). These are the relaxations' own energies, before any search for a lower magnetic state."}, "reactions": [{"sort": "scission of its Mo–Cl bond", "equation": "MoOCl₄ → MoOCl₃* + Cl*", "reacting_bonds": {"where_the_path's_search_began": "with the molecule's Mo brought to a Ta atom bonded to ten Ta, and its Cl to a Ta atom bonded to ten Ta", "bonds_to_break": ["Mo65–Cl67"], "pairs_that_the_search_drew_together": ["Mo65–Ta50", "Cl67–Ta62"]}, "outcome": "No barrier was found along this path. DFT followed it downhill to the reacted state. It starts 0.77 eV below the reactants apart, with the gas's nearest atom 3.8 Å from one of the surface's. The product has a lower form, which a learned potential found and DFT relaxed, and the way to it wasn't calculated. The reaction energy is that form's.", "values": [{"quantity": "reaction energy with all the products on the surface, from the reactants apart", "eV": {"r²SCAN+rVV10": -10.1, "optB88-vdW": -8.57, "rev-vdW-DF2": -8.72, "RPBE": -6.36}, "agreement": "The slab's 3 methods with dispersion agree on the sign, and span 1.53 eV, or 15% of r²SCAN+rVV10's value. RPBE, without dispersion, has the same sign as r²SCAN+rVV10."}], "states": [{"state": "the path's start", "is": "no minimum, but the point from which DFT's free relaxation began, as the potential's search placed it", "energy_eV": -0.77, "lengths_Å": {"Mo65–Cl67": 2.38, "Mo65–Ta50": 5.21, "Cl67–Ta62": 3.99}}, {"state": "the path's end", "is": "a minimum", "energy_eV": -9.4, "lengths_Å": {"Mo65–Cl67": 4.54, "Mo65–Ta50": 2.9, "Cl67–Ta62": 2.56}, "bonded_neighbours_Å": {"Ta50": "O66 2.11, Cl69 2.72, Cl67 2.74, 10 Ta at 2.86 to 3.40, Mo65 2.90", "Ta62": "Cl67 2.56, 10 Ta at 2.66 to 3.52", "Mo65": "O66 2.15, Cl68 2.33, Cl70 2.66, Cl69 2.72, Ta54 2.51, Ta49 2.62, Ta53 2.89, Ta50 2.90", "Cl67": "Ta51 2.52, Ta62 2.56, Ta50 2.74"}, "bader_charges_e": {"Ta50": 0.67, "Ta62": 0.05, "Mo65": 0.63, "Cl67": -0.7, "sum over the atoms from the gas": -3.31}, "work_function_eV": 5.16, "dipole_e_Å": -0.09, "other_bonds_since_the_reactants": "Ta49–Mo65, Ta49–Cl69, Ta49–Cl70, Ta50–O66, Ta50–Cl67, Ta50–Cl69, Ta51–Cl67, Ta52–Cl70 and 6 more formed"}, {"state": "the settled product", "bonded_neighbours_Å": {"Ta50": "O66 2.12, Cl69 2.68, 10 Ta at 2.77 to 3.44, Mo65 2.85", "Ta62": "Cl67 2.57, 10 Ta at 2.70 to 3.43", "Mo65": "O66 2.18, Cl68 2.51, Cl69 2.53, Cl70 2.54, Ta54 2.54, Ta49 2.58, Ta50 2.85, Ta53 3.02", "Cl67": "Ta51 2.55, Ta62 2.57, Ta63 2.64"}, "bader_charges_e": {"Ta50": 0.56, "Ta62": 0.09, "Mo65": 0.47, "Cl67": -0.73}, "work_function_eV": 4.14, "dipole_e_Å": 0.6}], "positions_Å": {"the settled product": "Ta49 3.75 5.33 12.90; Ta50 2.94 8.13 12.92; Ta51 1.87 10.89 12.95; Ta52 4.75 2.66 12.90; Ta53 6.70 5.33 13.02; Ta54 5.83 8.09 12.81; Ta55 4.72 10.67 13.00; Ta58 -2.77 8.09 12.92; Ta61 0.90 5.36 12.93; Ta62 -0.07 8.06 12.97; Ta63 -1.01 10.79 12.91; Mo65 4.73 6.85 14.74; O66 4.40 8.94 14.22; Cl67 0.52 9.76 14.80; Cl68 7.23 7.07 14.91; Cl69 2.23 6.50 14.92; Cl70 5.24 4.37 14.96"}}, {"sort": "scission of its Mo–O bond", "equation": "MoOCl₄ → MoCl₄* + O*", "reacting_bonds": {"where_the_path's_search_began": "with only the ligand brought to a Ta atom bonded to ten Ta", "bonds_to_break": ["Mo65–O66"], "pairs_that_the_search_drew_together": ["O66–Ta49"]}, "outcome": "One saddle was found on the path.", "values": [{"quantity": "energy of the highest saddle, from the reactants apart", "eV": {"r²SCAN+rVV10": -8.6, "optB88-vdW": -7.26, "rev-vdW-DF2": -7.37, "RPBE": -5.3}, "agreement": "The slab's 3 methods with dispersion agree on the sign, and span 1.34 eV, or 16% of r²SCAN+rVV10's value. RPBE, without dispersion, has the same sign as r²SCAN+rVV10."}, {"quantity": "largest rise to a saddle on the path itself", "definition": "The energy of the saddle less that of the path's start.", "eV": {"r²SCAN+rVV10": 0.37, "optB88-vdW": 0.35, "rev-vdW-DF2": 0.36, "RPBE": 0.28}, "agreement": "The slab's 3 methods with dispersion span 0.02 eV, or 5% of r²SCAN+rVV10's value."}, {"quantity": "reaction energy with all the products on the surface, from the reactants apart", "eV": {"r²SCAN+rVV10": -9.36, "optB88-vdW": -7.96, "rev-vdW-DF2": -8.07, "RPBE": -5.92}, "agreement": "The slab's 3 methods with dispersion agree on the sign, and span 1.40 eV, or 15% of r²SCAN+rVV10's value. RPBE, without dispersion, has the same sign as r²SCAN+rVV10."}], "notes": ["In the potential, 3 of the 10 paths that were found reached the product with no saddle."], "states": [{"state": "the saddle", "is": "a saddle", "energy_eV": -8.6, "lengths_Å": {"Mo65–O66": 2.86, "O66–Ta49": 2.53}, "imaginary_wavenumber_per_cm": 174, "bonded_neighbours_Å": {"Ta49": "O66 2.53, Mo65 2.61, Cl70 2.72, 10 Ta at 2.76 to 3.49", "Mo65": "Cl69 2.34, Cl68 2.51, Cl67 2.55, Cl70 2.56, Ta49 2.61, Ta64 2.63, Ta52 2.93, Ta61 3.05", "O66": "Ta53 1.99, Ta52 2.04, Ta49 2.53"}, "bader_charges_e": {"Ta49": 0.36, "Mo65": 0.67, "O66": -1.22, "sum over the atoms from the gas": -3.22}, "work_function_eV": 5.18, "dipole_e_Å": -0.1, "other_bonds_since_the_reactants": "Ta49–Cl70, Ta50–Cl70, Ta52–Mo65, Ta52–O66, Ta52–Cl67, Ta53–O66, Ta60–Cl68, Ta61–Mo65 and 6 more formed"}, {"state": "the path's end", "is": "a minimum", "energy_eV": -9.36, "lengths_Å": {"Mo65–O66": 3.62, "O66–Ta49": 3.42}, "bonded_neighbours_Å": {"Ta49": "Mo65 2.60, Cl70 2.72, 10 Ta at 2.75 to 3.47", "Mo65": "Cl69 2.32, Cl70 2.53, Cl68 2.56, Cl67 2.57, Ta49 2.60, Ta64 2.67, Ta52 2.83, Ta61 3.12", "O66": "Ta53 2.01, Ta56 2.02, Ta52 2.05"}, "bader_charges_e": {"Ta49": 0.29, "Mo65": 0.51, "O66": -1.25, "sum over the atoms from the gas": -3.45}, "work_function_eV": 4.87, "dipole_e_Å": 0.1, "other_bonds_since_the_reactants": "Ta49–Mo65, Ta49–Cl70, Ta50–Cl70, Ta52–Mo65, Ta52–O66, Ta52–Cl67, Ta53–O66, Ta56–O66 and 8 more formed"}]}], "rates": {"about": "Rates are by transition-state theory, from each named method's energies on r²SCAN+rVV10's structures, with a value for each temperature. The spread is the range of the methods' logarithms. rev-vdW-DF2 and optB88-vdW are close kin, so their agreement shows little. Gases are ideal, with their translation, rigid rotation, symmetry number and spin. Calculated vibrations are r²SCAN+rVV10's harmonic ones, of the whole molecule and of the surface's light atoms that it engages. A small imaginary one counts as real, and any under 50 cm⁻¹ is raised to that. Estimated vibrations come from a rule of ours, which turns a gas's rigid motions into soft vibrations and is fitted to calculated ones, so their prefactors are only typical ones. On 919 calculated states, most of them outside that fit, it misses the free energy's thermal part by 12% on average (about 13-fold in a rate at 280 °C), and by far more with bulky ligands, so it's shifted to match a like calculated state where there is one. Every site is taken to cover 0.2 nm², to match the calculated one, to ignore its neighbours and to trap each molecule that strikes it while it's empty. Desorption follows from that by detailed balance. “At once” marks a constant over kT/h, about 10¹³ s⁻¹, where this theory fails and no spread is given. A reaction's rate is how fast an unreacted site is converted for good, if that were its only reaction. A product can fall back until its by-product leaves, or until a further step uses it up, which is assumed to take a second. Only the time that a site spends unreacted is counted, so a rate can exceed that step's. The rate includes the wait for a molecule, so it can't exceed the collisions, and methods that all reach that limit may still differ on the barrier. Tunnelling, other conformers and a weakly bound molecule's free gliding are left out, so the spread isn't the whole error. These are single steps on an ideal face, and not rates of growth.", "celsius": [150, 250, 350, 450], "gas_pressure_Pa": 10, "log10_collisions_with_a_site_per_second": [4.2, 4.2, 4.1, 4.1], "reactions": [{"equation": "MoOCl₄ → MoOCl₃* + Cl*", "note": "No barrier was found on the path to its product, so its rate is an upper limit.", "vibrations": "calculated", "log10_chance_that_a_colliding_molecule_reacts_before_it_leaves": {"r²SCAN+rVV10": [0.0, 0.0, 0.0, 0.0], "rev-vdW-DF2": [0.0, 0.0, 0.0, 0.0], "optB88-vdW": [0.0, 0.0, 0.0, 0.0], "spread": [0.0, 0.0, 0.0, 0.0]}, "log10_rate_per_site_per_second_if_it_were_the_only_reaction": {"r²SCAN+rVV10": [4.2, 4.2, 4.1, 4.1], "rev-vdW-DF2": [4.2, 4.2, 4.1, 4.1], "optB88-vdW": [4.2, 4.2, 4.1, 4.1], "spread": [0.0, 0.0, 0.0, 0.0]}}, {"equation": "MoOCl₄ → MoCl₄* + O*", "vibrations": "estimated", "log10_rate_per_site_per_second_if_it_were_the_only_reaction": {"r²SCAN+rVV10": [4.2, 4.2, 4.1, 4.1], "rev-vdW-DF2": [4.2, 4.2, 4.1, 4.1], "optB88-vdW": [4.2, 4.2, 4.1, 4.1], "spread": [0.0, 0.0, 0.0, 0.0]}}]}, "run_times": ["placing of the adsorbate's starts, by geometry alone: 4 s on 4 vCPUs (Intel Xeon).", "relaxations with a learned potential, and not DFT, 2 runs (70 atoms): 1 to 22 s each on one shared H100.", "anneals by molecular dynamics, and relaxations with a learned potential, and not DFT, 3 runs (70 atoms): 30 to 66 s each on one shared H100.", "search for poses with the learned potential PET-MAD-S 1.6.0 and D3 (70 atoms): 719 s on 16 vCPUs (AMD EPYC).", "r²SCAN+rVV10 relaxation, with the learned potential PET-MAD choosing the steps, 11 runs (64 to 70 atoms): 345 to 3,415 s each on 16 vCPUs (AMD EPYC, Intel Xeon).", "r²SCAN+rVV10 single point, with a search for lower electronic states, 7 runs (64 to 70 atoms): 1,619 to 3,106 s each on 16 vCPUs (AMD EPYC, Intel Xeon).", "r²SCAN+rVV10 relaxation of a molecule in the DFT code, with the learned potential PET-MAD choosing the steps (6 atoms): 19 s on 8 vCPUs (AMD EPYC).", "r²SCAN+rVV10 single point of a molecule in the DFT code, with a search for lower electronic states (6 atoms): 23 s on 8 vCPUs (AMD EPYC).", "search for the step's paths with the learned potential PET-MAD and D3(BJ), 2 runs (70 atoms): 884 to 1,713 s each on 16 vCPUs (AMD EPYC).", "r²SCAN+rVV10 search for saddles and their ends in the DFT code, with the learned potential PET-MAD choosing the steps, 3 runs (70 atoms): 1,383 to 5,095 s each on 32 vCPUs (AMD EPYC).", "rev-vdW-DF2 single point of a molecule in the DFT code, with a search for lower electronic states (6 atoms): 56 s on 8 vCPUs (Intel Xeon).", "optB88-vdW single point of a molecule in the DFT code, with a search for lower electronic states (6 atoms): 19 s on 8 vCPUs (AMD EPYC).", "RPBE single point of a molecule in the DFT code, with a search for lower electronic states (6 atoms): 34 s on 8 vCPUs (Intel Xeon).", "a run of the DFT code that needed more memory (64 atoms): 828 s on 16 vCPUs (AMD EPYC).", "rev-vdW-DF2 single point, with a search for lower electronic states (64 atoms): 574 s on 32 vCPUs (Intel Xeon).", "optB88-vdW single point, with a search for lower electronic states, 3 runs (64 to 70 atoms): 837 to 1,888 s each on 16 vCPUs (AMD EPYC, Intel Xeon).", "RPBE single point, with a search for lower electronic states, 3 runs (64 to 70 atoms): 618 to 863 s each on 16 vCPUs (AMD EPYC, Intel Xeon).", "rev-vdW-DF2 single points on 3 structures in the DFT code, with a search for lower electronic states (70 atoms): 2,100 s on 16 vCPUs (AMD EPYC).", "optB88-vdW single points on 3 structures in the DFT code, with a search for lower electronic states (70 atoms): 3,532 s on 16 vCPUs (Intel Xeon).", "RPBE single points on 3 structures in the DFT code, with a search for lower electronic states (70 atoms): 4,925 s on 16 vCPUs (Intel Xeon).", "r²SCAN+rVV10 single point, with a search for lower electronic states, 2 runs (70 atoms): 967 to 1,816 s each on 32 vCPUs (AMD EPYC, Intel Xeon).", "rev-vdW-DF2 single point, with a search for lower electronic states, 2 runs (70 atoms): 971 to 1,515 s each on 16 vCPUs (AMD EPYC, Intel Xeon).", "r²SCAN+rVV10 force constants by finite differences in the DFT code (70 atoms): 7,517 s on 16 vCPUs (Intel Xeon).", "r²SCAN+rVV10 force constants by finite differences in the DFT code (6 atoms): 155 s on 8 vCPUs (AMD EPYC)."]}